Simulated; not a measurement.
{"formula": "Ag6F5", "space_group": "C2/m", "property": "relaxed structure and formation energy", "method": {"name": "r²SCAN", "program": "dft", "known_error": "On oxides and halides in our tests, it missed measured formation enthalpies by 0.07 eV per atom and volumes by 1% on average. Its competing phases and elements may have used any of our builds. Put on one zero, their energies agreed within 0.13 meV per atom in nine of ten, but about one magnetic run in fifty ended in another state."}, "notes": ["A learned potential took the relaxation's first steps, and DFT finished it. No distortion of lower symmetry was looked for, except any that an order of spins or orbitals brings, so the crystal may be unstable against one.", "The hull is built from a list of measured and predicted phases of these elements, in the same method. Most of those were relaxed by a learned potential and then loosely by DFT, which in a few left the potential's cell as it was.", "In our tests the cohesive energies of 22 transition metals missed by 0.4 eV per atom on average, and a compound carries its elements' errors in proportion.", "The states at the Fermi level are averaged over about 0.1 eV.", "A label such as Ag1 counts that element's sites, in the structure's order.", "The formation energy is relative to fcc Ag and F₂ molecules.", "Our list of phases has no other structure of this formula, so none was compared."], "structure": {"cell": {"a": 5.94, "b": 10.258, "c": 5.503, "beta": 109.35}, "sites": [["Ag", "4i", 0.2992, 0, 0.7537], ["Ag", "8j", 0.2059, 0.3593, 0.715], ["F", "2a", 0, 0, 0], ["F", "4g", 0, 0.2906, 0], ["F", "4h", 0, 0.1541, 0.5]], "relaxed_in": "r²SCAN", "before_relaxation": {"source": "a calculated one from the Alexandria database", "space_group": "C2/m", "cell": {"a": 6.051, "b": 10.43, "c": 5.702, "beta": 110.28}, "sites": [["Ag", "4i", 0.3026, 0, 0.7393], ["Ag", "8j", 0.2094, 0.3587, 0.7169], ["F", "2a", 0, 0, 0], ["F", "4g", 0, 0.2995, 0], ["F", "4h", 0, 0.1573, 0.5]]}}, "values": {"formation_energy_eV_per_atom": -1.062, "energy_above_hull_meV_per_atom": 19, "cohesive_energy_eV_per_atom": 3.03, "band_gap_eV": 0.0, "states_at_fermi_level_per_eV_per_atom": 0.14, "unenhanced_sommerfeld_coefficient_mJ_per_K2_per_mol_of_atoms": 0.33, "density_g_per_cm3": 7.79, "volume_Å3_per_atom": 14.38, "magnetic_order": "none", "dimensions_of_bonding": 3, "is_polar": false, "nearest_neighbours_Å": {"Ag–F": 2.39}, "neighbours": {"Ag1": "5 F (2 at 2.44, 1 at 2.57 and 2 at 2.61 Å) and 5 Ag (2 at 2.88, 2 at 2.95 and 1 at 2.96 Å)", "Ag2": "5 F at 2.39 to 2.52 Å and 4 Ag at 2.78 to 2.95 Å", "F1": "6 Ag (4 at 2.40 and 2 at 2.57 Å)", "F2": "6 Ag (2 at 2.39, 2 at 2.46 and 2 at 2.61 Å)", "F3": "6 Ag (2 at 2.42, 2 at 2.44 and 2 at 2.52 Å)"}, "lowest_mixture_of_other_formulas": [{"formula": "Ag5F4", "space_group": "C2/m", "share_of_atoms": 0.818, "formation_energy_eV_per_atom": -1.064, "structure_is_from": "our own calculations"}, {"formula": "AgF", "space_group": "P6_3/mmc", "share_of_atoms": 0.182, "formation_energy_eV_per_atom": -1.159, "structure_is_from": "our own calculations"}], "energy_above_that_mixture_meV_per_atom": 19}, "notes_on_the_results": {"notes": ["Through its 5 F, each Ag shares edges with 8 Ag, and corners with 9 Ag (Ag–F–Ag 67 to 180°).", "The AgF in the mixture lies 20 meV per atom below a measured form, which is in space group Fm-3m (COD 9008598).", "The relaxed crystal is itself among the listed phases, one from Alexandria.", "No lower state came from starting with parallel or opposed spins."]}, "run_times": {"relaxation_and_ground_state": ["The learned potential PET-MAD, first guess at the structure, which DFT may not use (11 atoms): 15 s on 4 vCPUs (AMD EPYC).", "r²SCAN single point, 7 runs (11 atoms): from 10 s (120 k-points, light settings) to 24 s (120 k-points, spin-polarised, light settings) on 4 vCPUs (AMD EPYC), summing to 1.9 min.", "r²SCAN single point, 3 runs: from 7 s (11 atoms, 120 k-points, spin-polarised, light settings) to 11 s (11 atoms, 600 k-points) on 16 vCPUs (AMD EPYC), summing to 26 s.", "r²SCAN relaxation (11 atoms, 270 k-points, 7 steps): 15 s on 16 vCPUs (AMD EPYC).", "r²SCAN single point with band energies (11 atoms, 288 k-points, bands at 432 k-points): 18 s on 16 vCPUs (AMD EPYC).", "Together these used 24 vCPU-minutes."]}}